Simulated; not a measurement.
{"formula": "Cs2WO4", "space_group": "C2/m", "property": "spin–orbit splittings at the band edges", "method": {"name": "r²SCAN with spin–orbit coupling", "program": "dft", "known_error": "In our tests on 11 semiconductors with no atom heavier than tellurium, r²SCAN's split-off energies were typically 5% under the measured ones (in Carrier and Wei, arXiv:cond-mat/0403409), while its gaps are usually too narrow, and its spin splittings have had only one test against measurement (Sakano et al., arXiv:1205.3005)."}, "notes": ["The bands, and so the gap, were made self-consistent with spin–orbit coupling, with no atom moved.", "The crystal has an inversion, which with time reversal keeps every level twofold, so no band's spins are split.", "Coordinates of k are in the reciprocal axes of the conventional cell.", "The remaining notes are on the crystal's structure and ground state.", "In a wide-gap oxide of Ti, V, Nb, Ta, Mo or W, the gap in r²SCAN is typically 0 to 15% below the measured edge of absorption, by our tests."], "values": {"r²SCAN_gap_without_the_coupling_eV": 5.38, "r²SCAN_gap_with_the_coupling_eV": 5.39, "valence_top_at": "zone-boundary point k = (1, 0, −0.5)", "conduction_bottom_at": "Γ", "valence_spin_splitting_meV": 0, "valence_spin_splitting_coefficient_α_eV_Å": 0, "conduction_spin_splitting_meV": 0, "conduction_spin_splitting_coefficient_α_eV_Å": 0}, "structure": {"cell": {"a": 13.524, "b": 6.516, "c": 8.245, "beta": 115.69}, "sites": [["Cs", "4i", 0.0118, 0, 0.242], ["Cs", "4i", 0.3415, 0, 0.2589], ["W", "4i", 0.3294, 0, 0.7819], ["O", "4i", 0.1862, 0, 0.6342], ["O", "4i", 0.4102, 0, 0.6589], ["O", "8j", 0.1411, 0.2761, 0.081]], "relaxed_in": "r²SCAN", "starting_structure": "a calculated one from the Materials Project"}, "ground_state": {"method": "r²SCAN", "program": "dft", "energy_above_hull_meV_per_atom": 0, "magnetic_order": "none"}, "notes_on_the_results": {"notes": ["Without the coupling, neither edge is a threefold level that lies clear of the other bands, so no split-off energy is given."]}, "run_times": {"this_property": ["r²SCAN+SOC single point with band energies (14 atoms, 30 k-points, with a search for the band edges over many further k-points): 32 s on 16 vCPUs (Intel Xeon)."]}}